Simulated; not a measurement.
{"what": "the Al 2p XPS line, atom by atom", "series": ["the Al 2p line in this stack, by the atom's bonds and depth, with typical atoms of the commonest and the most unlike bondings", "the core lines of Al₀.₂₅Ga₀.₇₅As on GaAs(001) and of stacks of the same bonding, by the barrier's share of Al"], "stack": "Al₀.₂₅Ga₀.₇₅As on GaAs(001)", "model": "The clean cell has 192 atoms and is 11.3 × 11.3 Å in the plane. It repeats 18 Å of GaAs and 16 Å of Al₀.₂₅Ga₀.₇₅As, with no vacuum. The cell is a coherent (001) superlattice of 18 Å of GaAs and 16 Å of Al₀.₂₅Ga₀.₇₅As, with GaAs's r²SCAN lattice constant in the plane (a = 5.668 Å). An alloy is ordered, so that each site's four neighbours have their sublattice's mean composition, and its band edges differ somewhat from a random one's. The alloy's cation planes are in turn pure Ga and half Al, so its nearest Al lies 3.5 Å from interface 1 and 0.7 Å from interface 2. It was built from the ideal lattices, and r²SCAN relaxed its atoms and its period.", "method": "XPS binding energies by ΔSCF in VASP 6.6.1, with plane waves to 420 eV and PAW potentials, in the screened hybrid HSE06, the meta-GGA r²SCAN and the GGA PBEsol, each self-consistent. A binding energy is the total energy with one core electron taken from one atom, less the ground state's, with the atoms held. The valence electrons relax about the hole. The hole is spherical and has no spin, and the other core electrons are frozen, so there are no multiplets, spin–orbit splittings, satellites or widths. The structures were relaxed beforehand in our DFT code's HSE06. The runs have the one k-point (¼, ¼, ¼). The electron leaves the cell, and the hole's periodic images are removed by this study's own solution of Komsa and Pasquarello's model, with the layers' calculated optical permittivities. That leaves a lone hole at its nearest interface, with the thick layer on each side going on for ever, and with any layer of under 8.5 Å between them as it is. No layer has free carriers. The PAW files are Al_GW, As_GW and Ga_d. VASP's warning from BRMIX comes once, as a charged cell's run starts from neutral atoms' densities, and is harmless there. Where mixing didn't settle, a run went on by direct minimisation, and any error from FEXCP is that first try's.", "known_errors": "Against measurements, this study's HSE06 values (r²SCAN's at metals) were off on average by 0.32 eV (28.4%) in 55 shifts of atoms at interfaces or defects (with the right sign in 50 of the 51 of 0.3 eV or more), 0.33 eV (12.1%) in 16 shifts between layers (with the right sign in 16 of the 16 of 0.3 eV or more) and 0.42 eV (42% of a typical shift of 1 eV) in 38 lines counted from another element's or from a metal's Fermi level. Our marks are 25% with nine right signs in ten for each of the first two groups, and 0.5 eV for the third. By those, the first misses. Without GeO₂'s values, whose miss led us to change Ge's PAW file, the first group was 0.29 eV (26.6%) off, and the first misses. 49 more measured values have no calculated one. A measured peak's assignment to a bonding is itself often inferred, and some were measured on another shell, as Ga's and Ge's 3d. As a test of the frozen core, HSE06's shifts between gas molecules were set against all-electron ΔSCF in PySCF: Al 2p was, on average over 2 shifts, 0.15 eV (12%) off. In r²SCAN, a cell of twice the area moved six shifts in three clean stacks by up to 0.04 eV (4% of a shift of 1 eV), and a 4 × 4 mesh of k-points by up to 0.01. A shift between two layers includes this model's interface dipole. Its error can only be judged from the band offsets, which have the functional's own error too.", "conventions": "A shift is positive where the binding energy is higher, and counts from a layer's mean line in the clean stack: Al 2p from that of the Al₀.₂₅Ga₀.₇₅As. A mean line is that of the layer's regular inner atoms, with their mean initial state and the mean screening of up to three of them. A shift's initial-state part is that of the core's Kohn–Sham level in the ground state, and its final-state part is the rest, which comes from how the hole is screened. Each binding energy is calculated as a difference from the same line in a gas, and put on an absolute scale by the measured Al 2p at 79.33 eV in Al(C₅H₇O₂)₃ (as given in Schaaf, Lawrence Berkeley Laboratory preprint LBL-4176, 1975, on an old scale that is probably about 0.2 eV low). A shift uses no measured value. The valence edge of GaAs is its bulk's, at the layer's middle in the clean stack, in each functional's own bands, and a crystal's includes spin–orbit coupling. Its distance from this cell's last filled level is our DFT code's, with r²SCAN's for PBEsol. A measurement from the Fermi level is higher by that level's height over the edge. An IAO charge is an atom's charge in our DFT code's intrinsic atomic orbitals, in HSE06, without the hole. Atoms keep their numbers in the clean stack. A depth counts from the plane that divides two layers, which an interface's own atoms can lie on either side of. Interface 1 is the (001) interface of GaAs under Al₀.₂₅Ga₀.₇₅As. Interface 2 is the (001) interface of Al₀.₂₅Ga₀.₇₅As under GaAs.", "mean_lines": [{"line": "Al 2p", "layer": "Al₀.₂₅Ga₀.₇₅As", "inner_atoms": 8, "of_which_a_hole_counts_in_the_mean": 1, "shift_eV": "the zero", "Al 2p binding energy from the valence edge of GaAs, eV": {"HSE06": 73.13, "r²SCAN": 73.29, "PBEsol": 73.61}, "standard_deviation_of_their_initial_state_shifts_in_PBEsol_eV": 0.0, "slope_of_the_layer's_initial_state_shifts_along_z_in_PBEsol_eV_per_nm": 0.0, "part of the line that is screening by the other layers, in the continuum model, eV": 0.0}], "atoms_with_a_hole": [{"atom": "Al155", "place": "6.4 Å into the Al₀.₂₅Ga₀.₇₅As from interface 2", "bonds_angstrom": {"As149": 2.451, "As148": 2.451, "As166": 2.451, "As163": 2.451}, "iao_charge": 0.31, "Al 2p shift, eV": {"HSE06": 0.0, "r²SCAN": 0.0, "PBEsol": 0.0}, "parts_of_PBEsol's_shift_eV": {"initial_state": 0.0, "final_state": 0.0}}, {"atom": "Al185", "place": "0.7 Å into the Al₀.₂₅Ga₀.₇₅As from interface 2", "bonds_angstrom": {"As178": 2.451, "As183": 2.451, "As1": 2.452, "As8": 2.452}, "iao_charge": 0.31, "Al 2p shift, eV": {"HSE06": 0.0, "r²SCAN": -0.01, "PBEsol": -0.01}, "parts_of_PBEsol's_shift_eV": {"initial_state": 0.0, "final_state": -0.01}}], "agreement_of_the_functionals_on_those_shifts": {"margin": 0.1, "all methods": {"on_each_atom's_sign": {"agree": 0, "disagree": 0, "too_close_to_tell": 2}, "on_each_pair's_order": {"agree": 0, "disagree": 0, "too_close_to_tell": 1}}, "r²SCAN against HSE06": {"on_each_atom's_sign": {"agree": 0, "disagree": 0, "too_close_to_tell": 2}, "on_each_pair's_order": {"agree": 0, "disagree": 0, "too_close_to_tell": 1}, "mean_difference": -0.005, "mean_absolute_difference_as_percent_of_the_mean_size": null, "mean_absolute_difference_in_changes_between_atoms_as_percent_of_their_mean_size": null}, "PBEsol against HSE06": {"on_each_atom's_sign": {"agree": 0, "disagree": 0, "too_close_to_tell": 2}, "on_each_pair's_order": {"agree": 0, "disagree": 0, "too_close_to_tell": 1}, "mean_difference": -0.005, "mean_absolute_difference_as_percent_of_the_mean_size": null, "mean_absolute_difference_in_changes_between_atoms_as_percent_of_their_mean_size": null}}, "PBEsol's initial-state shifts of all the Al atoms, with no hole": [{"layer": "Al₀.₂₅Ga₀.₇₅As", "bonded_to": "four As", "atoms": 12, "mean_eV": 0.0, "range_eV": [0.0, 0.0]}], "median minutes for one hole on 32 CPUs, with each functional starting from the last one's orbitals": {"PBEsol": 3.8, "r²SCAN": 8.5, "HSE06": 33.3}, "run_times": ["single points of the ground state in VASP, in PBEsol, then r²SCAN, then HSE06 (192 atoms): 4,078 s on 32 vCPUs (AMD EPYC).", "single points with a core hole in VASP, in PBEsol, then r²SCAN, then HSE06, 2 runs (192 atoms): 2,228 to 3,238 s each on 32 vCPUs (AMD EPYC, Intel Xeon)."]}